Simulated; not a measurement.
{"formula": "BaPaMoO6", "space_group": "P-31c", "property": "magnetocrystalline anisotropy and orbital moments", "method": {"name": "r²SCAN with spin–orbit coupling", "program": "dft", "known_error": "Our tests hardly cover such a crystal, and so don't give its error."}, "notes": ["These values belong to the calculated collinear order, which may well not be the real one, and another order would have others.", "With 4d and 5d ions we have set three insulators against measurements, whose sizes are uncertain by a factor of two or three. For SrRu₂O₆ and NaOsO₃ r²SCAN gave the measured easy axis, but a smaller size, by up to about five times, or fifteen with canting left out. For (NH₄)₂ReF₆, with rubidium standing in for its ammonium, it gave about twice the size that a powder's susceptibility suggests, and the other sign.", "The finest k-mesh has 196 points, with a smearing of 0.05 eV.", "The anisotropy is for 0 K, and includes the dipolar energy.", "The remaining notes are on the crystal's structure and ground state.", "Few compounds of Pa have been made, so a missing competing phase is likelier than usual.", "r²SCAN can choose the wrong magnetic order, or give one to a crystal that really has none."], "caution": "Some of these results are doubtful; see the notes after them.", "values": {"spin_magnetisation_T": 0.08}, "structure": {"cell": {"a": 5.638, "c": 11.075}, "sites": [["Ba", "2b", 0, 0, 0], ["Pa", "2c", "1/3", "2/3", 0.25], ["Mo", "2d", "2/3", "1/3", 0.25], ["O", "12i", 0.0257, 0.3929, 0.6516]], "relaxed_in": "r²SCAN", "starting_structure": "a calculated one from the Alexandria database"}, "ground_state": {"method": "r²SCAN", "program": "dft", "energy_above_hull_meV_per_atom": 131, "magnetic_order": "ferromagnetic", "kind_of_order_is_decided_in_this_method": false}, "notes_on_the_results": {"notes": ["These values may be far off, even in sign, since it is an insulator whose Mo has 1 of one spin's d orbitals, and none of the other's, over 80% full.", "The anisotropy is from self-consistent runs with spin–orbit coupling, which is too strong in a 5f shell for second variation. In r²SCAN, without the coupling, the spin moments within atomic spheres are Pa 0.08, Mo 0.50 μB. Without spin–orbit coupling, and on a rough k-mesh, the gap is about 0.4 eV. With the coupling, the narrowest in the self-consistent runs is 0.39 eV.", "The spins come out lying in the plane at right angles to c. Along c they cost 0.243 meV per magnetic atom more, so K = −0.256 MJ/m³. In our tests on insulators semilocal functionals have missed by as much as this K, so which direction is easiest is in some doubt.", "The anisotropy field 2|K|/M would be 8.4 T, but no field, magnetic hardness or energy product is given as a value where μ₀M is under 0.2 T.", "None of our tests against measurement had a 5f shell with so small a moment, or none.", "The remaining notes are on the crystal's structure and ground state.", "The magnetic order is undecided, since the lowest states are too close to rank with confidence.", "The gap depends on the order: in r²SCAN and on the same k-points, another state, with opposed spins and no net moment, has a gap that is 0.06 eV wider.", "Without a U, the gap in r²SCAN of a compound with moments on an open d shell can be several times too narrow."]}, "run_times": {"this_property": ["r²SCAN single point with force-theorem magnetic anisotropy, stopped by an error (18 atoms, 75 k-points, spin-polarised): 38 s on 16 vCPUs (Intel Xeon).", "r²SCAN single point (18 atoms, 75 k-points, spin-polarised): 56 s on 4 vCPUs (Intel Xeon).", "pymatgen, Ewald sums of magnetic dipoles: 1 s on 4 vCPUs (AMD EPYC).", "r²SCAN+SOC single point, 4 runs (18 atoms): from 96 s (75 k-points) to 7.2 min (196 k-points) on 16 vCPUs (Intel Xeon), summing to 15 min.", "Together these used 4.1 vCPU-hours."]}}